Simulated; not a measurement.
{"reaction": "IrCp(vtms)(CO) → IrCp(CO) + SiMe3(vinyl)", "what": "Loss of vtms from carbonyl(cyclopentadienyl)(vinyltrimethylsilane)iridium as a neutral molecule, in the gas", "ligands": {"Cp": "cyclopentadienyl", "vtms": "vinyltrimethylsilane", "CO": "carbonyl"}, "about": "Each species is calculated as one uncharged molecule in vacuum, in its lowest form found, whatever its form in a real solid, liquid or vapour. Molecules are chosen to fill series, and some have never been made.", "series": ["Loss of vtms from MCp(vtms)(CO) as a neutral molecule, in the gas", "Loss of L from IrCp(CO)L as a neutral molecule, in the gas"], "method": {"program": "The DFT code, in Gaussian basis sets, with all electrons and scalar relativity (X2C).", "structures": "Shapes, conformers and spins were searched with the learned potential OrbMol-v2. The lowest few of each spin were then relaxed in PBE0-D3(BJ), which also gave the harmonic vibrations. That used x2c-TZVPPall on C and H, and the energies' basis on other atoms.", "energies": "Single points on those structures, each with a search for lower electronic states, in x2c-TZVPPall (quadruple zeta from K on) with added diffuse functions, and with no counterpoise correction. Open shells are unrestricted, and so is a singlet where that lowers it. Each species has the spin that is lowest in ωB97M-V, which is the main method. ωB97M(2) is a double hybrid. Its second-order term can fail badly for a partly filled d shell, above all in the first row.", "CCSD(T)": "On restricted Hartree–Fock orbitals, in x2c-TZVPPall, plus MP2's change on going to x2c-QZVPPall with added diffuse functions. Hf to Hg instead have cc-pwCVTZ-PP and cc-pwCVQZ-PP, with core potentials. The valence is correlated, with any shells just under it, and the rest is frozen. It isn't extrapolated to a complete basis.", "thermal_terms": "An ideal gas at 1 bar, of rigid rotors with PBE0-D3(BJ)'s unscaled harmonic vibrations. The entropy of modes under about 100 cm⁻¹ is damped by Grimme's formula. Only one conformer counts, so entropies and free energies of floppy molecules are rough. All the methods share these terms, and the spin–orbit shift.", "charges_and_bond_orders": "Intrinsic charges and spin populations come from the DFT code's own form of intrinsic atomic orbitals, and bond orders are Wiberg–Mayer indices in similar orbitals.", "spin_orbit_coupling": "Its shift is that of self-consistent two-component PBE0, in a triple-zeta basis with spin–orbit core potentials on heavy atoms. A light degenerate radical has its first-order lowering instead, and a free F, Cl or Br atom has its hydride's shift plus that lowering (an atom's from the DFT code's built-in PBE atom)."}, "check_against_measurements": "This reaction counts as unchecked, as the check had too few cases like it. On 25 measured binding enthalpies of neutral ligands (mostly CO on transition metals, and amines and ethers on group 13), ωB97M-V is off by a mean of 13 kJ/mol (12%), and misses the marks that were set beforehand.", "check_of_the_search": "Of 139 random reactions that were searched again, with 2.5 times the effort and other random starts, 0 of 263 species and 2 of 32 saddles came out over 4 kJ/mol lower. The largest fall in a barrier was 41 kJ/mol (13%). The reaction enthalpies moved by a mean of 0.1 kJ/mol (0.04%). That leaves out 1 whose repeat hadn't ended.", "doubts": ["Some of these results are doubtful; see the notes after them."], "products_less_reactants": {"enthalpy_at_298_K_kJ_per_mol": {"ωB97M-V": 253.2, "PBE0-D3(BJ)": 262.2, "r²SCAN-D4": 250.7, "ωB97M(2)": 280.6, "CCSD(T)": 268.3}, "agreement": "The 5 values agree on its sign. They span 30 kJ/mol, or 12% of ωB97M-V's.", "its_parts_kJ_per_mol": {"ωB97M-V electronic energy": 270.0, "spin–orbit shift": -8.1, "PBE0-D3(BJ) zero-point energy": -10.9, "heating to 298 K": 2.3}, "PBE0-D3(BJ)_entropy_at_298_K_J_per_mol_K": 216, "ωB97M-V_Gibbs_energy_at_1_bar_kJ_per_mol": {"298 K": 189, "500 K": 143, "700 K": 99}, "D3(BJ)_dispersion's_part_of_PBE0's_value_kJ_per_mol": 29.6}, "the_broken_bond_in_PBE0-D3(BJ)": {"ligand": "vtms", "binds": "by 2 of its 2 possible donor atoms", "distances_Å": {"Ir–C": [2.107, 2.14]}, "sum_of_those_bonds'_orders": 1.15, "ligand's_intrinsic_charge_e": -0.26, "ligand's_Bader_charge_e": -0.17, "electronic_energy_to_part_the_unrelaxed_fragments_kJ_per_mol": 358, "their_relaxation_afterwards_kJ_per_mol": {"the rest": -8, "the ligand": -71}}, "ceilings_on_the_rate": {"method": "A rough ceiling, as no path was searched: the equilibrium constant, times the rate at which the two products would rejoin if every collision of hard spheres 5 Å across did so, and at most kT/h. A barrier to rejoining, a change of spin or the need to line up makes the real rate lower, perhaps by powers of ten. It's the forward rate alone, in the high-pressure limit, so a small molecule at a reactor's pressure can be far slower, and a surface far faster. The rates aren't checked against measurements, and an error of 10 kJ/mol changes one 8-fold at 300 °C. The methods share their entropies, whose error can be tenfold too, and isn't in the spread.", "200 °C": {"log10_of_the_rate_per_s": {"ωB97M-V": -6.9, "PBE0-D3(BJ)": -7.8, "r²SCAN-D4": -6.6, "ωB97M(2)": -9.9, "CCSD(T)": -8.5}, "spread_across_methods_in_powers_of_ten": 3.3, "in_ωB97M-V": {"set_by": "the products' parting", "ΔH_kJ_per_mol": 252, "log10_of_the_prefactor_of_exp(−ΔH/RT)_per_s": 20.9}}, "300 °C": {"log10_of_the_rate_per_s": {"ωB97M-V": -2.0, "PBE0-D3(BJ)": -2.8, "r²SCAN-D4": -1.7, "ωB97M(2)": -4.5, "CCSD(T)": -3.3}, "spread_across_methods_in_powers_of_ten": 2.7, "in_ωB97M-V": {"set_by": "the products' parting", "ΔH_kJ_per_mol": 251, "log10_of_the_prefactor_of_exp(−ΔH/RT)_per_s": 20.9}}, "400 °C": {"log10_of_the_rate_per_s": {"ωB97M-V": 1.4, "PBE0-D3(BJ)": 0.8, "r²SCAN-D4": 1.6, "ωB97M(2)": -0.7, "CCSD(T)": 0.3}, "spread_across_methods_in_powers_of_ten": 2.3, "in_ωB97M-V": {"set_by": "the products' parting", "ΔH_kJ_per_mol": 249, "log10_of_the_prefactor_of_exp(−ΔH/RT)_per_s": 20.8}}}, "species": [{"species": "IrCp(vtms)(CO)", "name": "carbonyl(cyclopentadienyl)(vinyltrimethylsilane)iridium", "formula": "C11H17IrOSi", "spin": "singlet", "spins_tried": ["singlet", "triplet"], "starts_relaxed": {"by the learned potential": 38, "by DFT, until clearly higher": 4}, "in_PBE0-D3(BJ)": {"bonds_to_the_centre": [{"ligand": "Cp", "count": 1, "binds": "by 5 of its 5 possible donor atoms", "distances_Å": {"Ir–C": [2.203, 2.241, 2.257, 2.275, 2.301]}, "sum_of_those_bonds'_orders": 1.16, "ligand's_intrinsic_charge_e": -0.36}, {"ligand": "vtms", "count": 1, "binds": "by 2 of its 2 possible donor atoms", "distances_Å": {"Ir–C": [2.107, 2.14]}, "sum_of_those_bonds'_orders": 1.15, "ligand's_intrinsic_charge_e": -0.26}, {"ligand": "CO", "count": 1, "distances_Å": {"Ir–C": 1.818}, "bond_order": 1.21, "relaxed_force_constant_N_per_m": 457, "ligand's_intrinsic_charge_e": -0.14}], "angles_degrees": {"C–Ir–Cp": [135], "C–Ir–vtms": [88], "Cp–Ir–vtms": [137]}, "centre's_charge_e": {"intrinsic": 0.76, "Bader": 0.58}, "dipole_moment_D": 2.67, "highest_filled_level_eV": -5.99, "orbital_gap_eV": 5.63, "zero_point_energy_kJ_per_mol": 655.0, "entropy_at_298_K_J_per_mol_K": 555, "strongest_harmonic_infrared_bands_[cm⁻¹,km/mol]": [[822, 109], [854, 72], [867, 138], [1269, 79], [2080, 972]], "atoms_Å": "Ir 0.000 0.000 0.000; C 1.126 -0.246 1.877; C 1.527 0.995 1.305; C 0.372 1.828 1.271; C -0.710 1.126 1.877; C -0.254 -0.154 2.256; H 1.767 -1.098 2.045; H 2.515 1.253 0.962; H 0.329 2.831 0.880; H -1.711 1.501 2.008; H -0.834 -0.922 2.740; C -0.165 0.922 -1.887; C -1.460 0.432 -1.503; Si -2.928 1.514 -1.115; C -2.427 3.212 -0.485; C -4.065 0.659 0.106; C -3.869 1.765 -2.722; H 0.381 0.440 -2.690; H 0.041 1.986 -1.815; H -1.776 -0.478 -2.014; H -2.056 3.204 0.540; H -3.295 3.875 -0.514; H -1.657 3.656 -1.121; H -3.560 0.439 1.047; H -4.413 -0.291 -0.306; H -4.944 1.270 0.322; H -4.176 0.809 -3.151; H -3.247 2.276 -3.461; H -4.768 2.366 -2.565; C 0.223 -1.607 -0.820; O 0.367 -2.616 -1.354"}}, {"species": "IrCp(CO)", "name": "carbonyl(cyclopentadienyl)iridium", "formula": "C6H5IrO", "spin": "triplet", "⟨S²⟩_in_ωB97M-V": 2.006, "spins_tried": ["singlet", "triplet"], "electronic_energies_of_other_low_spins_over_this_one_kJ_per_mol": {"broken-symmetry singlet (a mixture of spins, with ⟨S²⟩ = 0.63 in ωB97M-V)": {"ωB97M-V": 8.4, "PBE0-D3(BJ)": 7.5, "r²SCAN-D4": 9.2, "ωB97M(2)": 5.5}}, "starts_relaxed": {"by the learned potential": 82, "by DFT, until clearly higher": 2}, "in_PBE0-D3(BJ)": {"bonds_to_the_centre": [{"ligand": "Cp", "count": 1, "binds": "by 5 of its 5 possible donor atoms", "distances_Å": {"Ir–C": [2.229, 2.241, 2.242, 2.26, 2.26]}, "sum_of_those_bonds'_orders": 1.54, "ligand's_intrinsic_charge_e": -0.31}, {"ligand": "CO", "count": 1, "distances_Å": {"Ir–C": 1.846}, "bond_order": 1.23, "relaxed_force_constant_N_per_m": 412, "ligand's_intrinsic_charge_e": -0.17}], "angles_degrees": {"C–Ir–Cp": [141]}, "centre's_charge_e": {"intrinsic": 0.48, "Bader": 0.36}, "centre's_intrinsic_spin_population": 1.3, "dipole_moment_D": 3.27, "highest_filled_level_eV": -5.59, "orbital_gap_eV": 2.76, "zero_point_energy_kJ_per_mol": 241.9, "entropy_at_298_K_J_per_mol_K": 377, "strongest_harmonic_infrared_bands_[cm⁻¹,km/mol]": [[531, 17], [543, 12], [825, 65], [1023, 26], [2082, 1202]], "atoms_Å": "Ir 0.000 0.000 0.000; C 2.228 -0.115 0.357; C 1.585 -1.145 1.095; C 0.714 -0.533 2.043; C 0.826 0.880 1.889; C 1.759 1.138 0.847; H 2.937 -0.258 -0.443; H 1.730 -2.204 0.956; H 0.101 -1.047 2.766; H 0.293 1.625 2.457; H 2.049 2.111 0.486; C -0.408 0.523 -1.723; O -0.599 0.874 -2.799"}}, {"species": "SiMe3(vinyl)", "name": "vinyltrimethylsilane", "formula": "C5H12Si", "smiles": "C=C[Si](C)(C)C", "spin": "singlet"}], "notes_on_the_results": {"doubts": ["In ωB97M-V the broken-symmetry singlet (a mixture of spins, with ⟨S²⟩ = 0.63 in ωB97M-V) of IrCp(CO) is only 8 kJ/mol higher, which is too little to be sure of its spin."]}, "run_times": ["search over shapes, conformers and spins, with the learned potential OrbMol-v2, 3 runs (13 to 31 atoms): 61 to 417 s each on 4 vCPUs (AMD EPYC).", "PBE0-D3(BJ) relaxations and vibrations, in the DFT code (31 atoms): 1,152 s on 16 vCPUs (AMD EPYC).", "single points in four functionals, with PBE0's charges and bond orders, in the DFT code (31 atoms): 306 s on 16 vCPUs (AMD EPYC).", "PBE0-D3(BJ) relaxations and vibrations, in the DFT code, 2 runs (13 to 18 atoms): 46 to 584 s each on 8 vCPUs (AMD EPYC).", "single points in four functionals, with PBE0's charges and bond orders, in the DFT code, 3 runs (13 to 18 atoms): 44 to 322 s each on 8 vCPUs (AMD EPYC).", "PBE0 single points without and with spin–orbit coupling, in the DFT code (31 atoms): 26 s on 16 vCPUs (AMD EPYC).", "CCSD(T) in a triple-zeta basis, and MP2 in a quadruple-zeta one, in the DFT code (31 atoms): 111 s on one H200.", "PBE0 single points without and with spin–orbit coupling, in the DFT code, 2 runs (13 to 18 atoms): 8 to 84 s each on 4 vCPUs (AMD EPYC).", "CCSD(T) in a triple-zeta basis, and MP2 in a quadruple-zeta one, in the DFT code, in which at least one calculation stopped for want of memory (13 atoms): 195 s on 16 vCPUs (AMD EPYC).", "CCSD(T) in a triple-zeta basis, and MP2 in a quadruple-zeta one, in the DFT code (13 atoms): 778 s on 32 vCPUs (AMD EPYC).", "CCSD(T) in a triple-zeta basis, and MP2 in a quadruple-zeta one, in the DFT code (18 atoms): 98 s on 16 vCPUs (AMD EPYC).", "PBE0-D3(BJ) single points of the two unrelaxed fragments, in the DFT code (13 atoms): 15 s on 8 vCPUs (AMD EPYC)."]}